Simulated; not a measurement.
{"formula": "BaIr3Ga2", "space_group": "P6/mmm", "property": "Bader charges", "method": {"name": "r²SCAN, with Bader's analysis of the density", "program": "our DFT code", "known_error": "In our tests on over 100 crystals, our DFT code's and VASP's mean charges of an element differed by 0.01 e in the median, and by about 0.3 e at most, in perchlorates, where our DFT code's match a calculation with all the electrons."}, "notes": ["A Bader charge is not an oxidation state: in a salt it's usually smaller, and in an alloy it also counts how the atoms share the space.", "Our own script averages the atoms' charges, and gives any maximum of the density on a bond between two like atoms of a non-metal or metalloid to those atoms.", "Electrons between the atoms, as in an electride, count as an atom's unless the density has a maximum there.", "The values leave out spin–orbit coupling."], "values": {"mean_charges_e": {"Ba": 1.28, "Ir": -0.81, "Ga": 0.57}, "mean_basin_volumes_Å3": {"Ba": 22.4, "Ir": 21.2, "Ga": 12.0}}, "structure": {"cell": {"a": 5.74, "c": 3.86}, "sites": [["Ba", "1a", 0, 0, 0], ["Ir", "3g", 0.5, 0, 0.5], ["Ga", "2c", "1/3", "2/3", 0]], "relaxed_in": "r²SCAN", "starting_structure": "a calculated one from the Alexandria database"}, "ground_state": {"method": "r²SCAN", "program": "our DFT code", "energy_above_hull_meV_per_atom": 47, "magnetic_order": "none"}, "run_times": {"this_property": ["Our DFT code, r²SCAN single point with Bader charges (6 atoms, 1,053 k-points): 21 s on 4 vCPUs (AMD EPYC)."]}}